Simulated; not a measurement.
{"formula": "CaGa2S4", "space_group": "Cccm", "property": "electric field gradients and quadrupole couplings", "method": {"name": "r²SCAN", "program": "dft", "known_error": "In our tests on 74 crystals, 83 quadrupole couplings of various elements lay typically 10% from the measured ones, and within 25% four times in five, though small ones can be far off."}, "notes": ["The gradients are for atoms at rest. Vzz is the tensor's principal value of largest size. A coupling is the size of eQVzz/h, for the isotope's tabulated quadrupole moment Q (Stone, IAEA, INDC(NDS)-0833, 2021). A site's number counts its element's sites in the structure's order.", "The remaining notes are on the crystal's structure and ground state.", "A real form can lie above another if it is made at high pressure or temperature. DFT can also misrank two forms, as r²SCAN puts rutile above anatase, and hcp Co above bcc.", "The gap in r²SCAN is typically 20 to 30% too narrow, by our tests."], "caution": "Some of these results are doubtful; see the notes after them.", "values": {"sites": {"Ca": {"Vzz_1e21_V_per_m2": 1.16, "asymmetry": 0.81, "isotope": "43Ca", "quadrupole_coupling_size_MHz": 1.14, "highest_NQR_line_MHz": 0.228}, "Ga": {"Vzz_1e21_V_per_m2": -3.69, "asymmetry": 0.48, "Vzz_axis": "at 22° to its shortest bond (to S)", "isotope": "69Ga", "quadrupole_coupling_size_MHz": 15.3, "highest_NQR_line_MHz": 7.93}, "S1": {"Vzz_1e21_V_per_m2": -8.56, "asymmetry": 0.59, "isotope": "33S", "quadrupole_coupling_size_MHz": 14.4, "highest_NQR_line_MHz": 7.59}, "S2": {"Vzz_1e21_V_per_m2": -8.57, "asymmetry": 0.71, "isotope": "33S", "quadrupole_coupling_size_MHz": 14.4, "highest_NQR_line_MHz": 7.77}}}, "structure": {"cell": {"a": 6.01, "b": 10.151, "c": 10.178}, "sites": [["Ca", "4a", 0, 0, 0.25], ["Ga", "8l", 0.0015, 0.2661, 0], ["S", "8k", 0.25, 0.25, 0.1697], ["S", "8l", 0.227, 0.9187, 0]], "relaxed_in": "r²SCAN", "starting_structure": "a calculated one from the Materials Project"}, "ground_state": {"method": "r²SCAN", "program": "dft", "energy_above_hull_meV_per_atom": 18, "magnetic_order": "none"}, "notes_on_the_results": {"notes": ["By Löwdin's projections, Ga's p orbital along the axis of Vzz holds 0.56 electrons, and the two across it 0.56 each on average. These counts move charge from anions to cations, so they compare only between sites with like neighbours, and to about 0.03 electron. In our tests an imbalance of under 0.2 electron followed the gradient poorly.", "Where the asymmetry is near 1, Vzz's sign and axis say little.", "The remaining notes are on the crystal's structure and ground state.", "The crystal lies 18 meV per atom above another structure of this formula, one from the Materials Project in space group Fddd."]}, "run_times": {"this_property": ["r²SCAN single point with electric field gradients (14 atoms, 120 k-points): 13 s on 4 vCPUs (AMD EPYC).", "r²SCAN single point (14 atoms, 120 k-points): 17 s on 4 vCPUs (AMD EPYC).", "Together these used 2.0 vCPU-minutes."]}}